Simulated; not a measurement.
{"formula": "SrSi2O5", "space_group": "Cmce", "property": "band gap under pressure", "method": {"name": "r²SCAN, from cells of slightly less and more volume with the shape and atoms relaxed, at 0 K", "program": "dft", "known_error": "In our tests of r²SCAN on nine mostly stiff crystals without moments, the gap's dE/d ln V was on average 1.0 eV from the measured one and its dE/dP 7 meV per GPa, though a soft crystal's error per GPa can be many times that."}, "notes": ["The remaining notes are on the crystal's structure and ground state.", "The gap in r²SCAN is typically 20 to 30% too narrow, by our tests."], "caution": "The crystal's structure or ground state is in some doubt; see the notes after the results.", "values": {"gap_slope_with_pressure_meV_per_GPa": 39.9, "gap_slope_with_log_volume_eV": -5.1, "least_direct_gap_slope_with_log_volume_eV": -5.1, "hydrostatic_bulk_modulus_GPa": 128}, "structure": {"cell": {"a": 5.242, "b": 9.291, "c": 13.469}, "sites": [["Sr", "8f", 0, 0.1592, 0.0836], ["Si", "8f", 0, 0.0079, 0.6381], ["Si", "8f", 0, 0.1763, 0.8172], ["O", "8e", 0.25, 0.2516, 0.25], ["O", "8f", 0, 0.0143, 0.757], ["O", "8f", 0, 0.1627, 0.3977], ["O", "16g", 0.2455, 0.0923, 0.9065]], "relaxed_in": "r²SCAN", "starting_structure": "a measured one from the Crystallography Open Database"}, "ground_state": {"method": "r²SCAN", "program": "dft", "energy_above_hull_meV_per_atom": 117, "band_gap_eV": 5.19, "magnetic_order": "none"}, "notes_on_the_results": {"notes": ["With 2% less and more volume (steps of 0.02 in ln V), and the shape and atoms relaxed, the pressure changes by +2.76 and −2.35 GPa, which is a bulk modulus of 128 GPa. Each 1% of volume changes a by 0.19%, b by 0.23% and c by 0.58%.", "The r²SCAN gap changes by +104 meV when squeezed and by −100 meV when stretched, so dE/d ln V is −5.10 eV and dE/dP is 39.9 meV per GPa.", "The gap stays direct, so the least direct gap has nearly the same slope.", "The remaining notes are on the crystal's structure and ground state.", "Learned potentials relaxed some other structures of this formula and put them higher, and DFT didn't calculate them, so one may still be lower."]}, "run_times": {"this_property": ["r²SCAN relaxation in a fixed cell, 6 runs (32 atoms, 147 k-points): from 42 s (6 steps) to 1.8 min (8 steps) on 16 vCPUs, summing to 6.7 min.", "r²SCAN single point with band energies, 3 runs (32 atoms, 30 k-points, bands at 27 k-points): 10 to 17 s each on 16 vCPUs, summing to 39 s.", "Together these used 2.0 vCPU-hours."]}}